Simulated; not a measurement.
{"formula": "NaInO2", "space_group": "R-3m", "property": "relaxed structure and ground state", "method": {"name": "PBE", "program": "VASP 6.6.1", "in_general": "The crystal is relaxed with density functional theory in VASP, a plane-wave PAW code, using PBE, a GGA functional, with spin. DFT starts from a learned potential's guess (PET-MAD or PET-OMat) where that lies near the starting structure, and from the starting structure too where the guess goes far. A few collinear magnetic orders are tried wherever a moment survives, and the relaxation keeps the starting symmetry unless such an order lowers it. All this is at 0 K, for perfectly ordered crystals, without zero-point energy, spin–orbit coupling, a Hubbard U or long-range dispersion forces. VASP gives the energies, forces and stresses, and our own optimiser moves the atoms and the cell, with the stress corrected for the finite cutoff."}, "values": {"volume_Å3_per_atom": 12.92, "density_g_per_cm3": 5.46, "formation_energy_eV_per_atom": -1.624, "band_gap_eV": 1.92, "least_direct_gap_eV": 1.99, "magnetic_order": "none"}, "structure": {"cell": {"a": 3.282, "c": 16.615}, "sites": [["Na", "3a", 0, 0, 0], ["In", "3b", 0, 0, 0.5], ["O", "6c", 0, 0, 0.2378]], "relaxed_in": "PBE", "starting_structure": "a calculated one from the Materials Project", "before_relaxation": {"space_group": "R-3m", "cell": {"a": 3.246, "c": 16.278}, "sites": [["Na", "3a", 0, 0, 0], ["In", "3b", 0, 0, 0.5], ["O", "6c", 0, 0, 0.2384]]}}, "notes_on_the_results": {"notes": ["Relaxed NaInO₂: space group R-3m, 4 atoms in the primitive cell, 12.92 Å³ per atom, 5.46 g/cm³", "Neighbours: Na has 6 O at 2.47 Å [NaO₆ octahedron, angles 83 to 97°]. In has 6 O at 2.23 Å [InO₆ octahedron, angles 85 to 95°]. O has 3 In at 2.23 Å and 3 Na at 2.47 Å. The shortest Na–Na distance is 3.28 Å, In–In 3.28 Å and Na–In 3.36 Å.", "Formation energy: −1.624 eV per atom, from bcc Na (space group Im-3m), tetragonal In (space group I4/mmm) and O₂ molecules.", "Magnetism: no moments survive from a start with parallel spins.", "Band gap (PBE): 1.92 eV, indirect, from the zone-boundary point k = (0, 0, 1.5) to Γ. The least direct gap is 1.99 eV, at Γ. Here k is in the reciprocal axes of the conventional cell."]}, "run_times": {"this_calculation": ["VASP, PBE single point, 2 runs (4 atoms): 8 s (400 k-points) and 12 s (108 k-points, spin-polarised, light settings) on 16 vCPUs.", "The learned potential PET-OMat, finite-difference Hessian to precondition DFT's relaxation (4 atoms): 9 s on 4 vCPUs (AMD EPYC).", "VASP, PBE relaxation (4 atoms, 108 k-points, 3 steps): 19 s on 16 vCPUs (Intel Xeon).", "VASP, PBE single point with band energies (4 atoms, 196 k-points, bands at 169 k-points): 16 s on 16 vCPUs (Intel Xeon).", "Together these used 15 vCPU-minutes."]}}